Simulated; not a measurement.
{"formula": "LaRhZn2", "space_group": "Pmmn", "property": "electric field gradients and quadrupole couplings", "method": {"name": "r²SCAN", "program": "dft", "known_error": "In our tests on 74 crystals, 83 quadrupole couplings of various elements lay typically 10% from the measured ones, and within 25% four times in five, though small ones can be far off."}, "notes": ["The gradients are for atoms at rest. Vzz is the tensor's principal value of largest size. A coupling is the size of eQVzz/h, for the isotope's tabulated quadrupole moment Q (Stone, IAEA, INDC(NDS)-0833, 2021)."], "caution": "Some of these results are doubtful; see the notes after them.", "values": {"sites": {"La": {"Vzz_1e21_V_per_m2": 11.8, "asymmetry": 0.16, "Vzz_axis": "along b", "isotope": "139La", "quadrupole_coupling_size_MHz": 58.9, "highest_NQR_line_MHz": 12.6}, "Rh": {"Vzz_1e21_V_per_m2": 12.1, "asymmetry": 0.75}, "Zn": {"Vzz_1e21_V_per_m2": 5.2, "asymmetry": 0.27, "isotope": "67Zn", "quadrupole_coupling_size_MHz": 15.4, "highest_NQR_line_MHz": 4.54}}}, "structure": {"origin_choice": 2, "cell": {"a": 4.586, "b": 5.25, "c": 6.435}, "sites": [["La", "2a", 0.25, 0.25, 0.0995], ["Rh", "2b", 0.25, 0.75, 0.2779], ["Zn", "4e", 0.25, 0.0085, 0.621]], "relaxed_in": "r²SCAN", "starting_structure": "a calculated one from the Alexandria database"}, "ground_state": {"method": "r²SCAN", "program": "dft", "energy_above_hull_meV_per_atom": 90, "magnetic_order": "none"}, "notes_on_the_results": {"notes": ["At Rh and Zn, a coarser mesh of k-points may change the gradient by up to a quarter, or by 0.04 × 10²¹ V/m² where it is small.", "The remaining notes are on the crystal's structure and ground state.", "The crystal lies 90 meV per atom above another structure of this formula, one from our own calculations in space group Pnma."]}, "run_times": {"this_property": ["r²SCAN single point with electric field gradients, 2 runs (8 atoms): 13 s (1,232 k-points) and 35 s (2,574 k-points) on 16 vCPUs."]}}